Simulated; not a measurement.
{"formula": "AlPO4", "space_group": "I-4", "property": "vacancy", "of": {"defect": "Al vacancy", "charge": 0}, "method": {"name": "r²SCAN supercell, relaxed in a fixed cell", "program": "dft", "known_error": "In 25 pure metals the vacancy's energy was 0.3 eV from the measured one on average and up to 1.1 eV off, and five vacancies other than O's in compounds with a gap were 0.2 to 1.1 eV too low; no alloy or metallic compound was checked, and of magnetic compounds only two oxides, whose O vacancies were 0.3 and 0.9 eV too high."}, "notes": ["Only the neutral defect was calculated, though in a crystal with a gap a charged one may cost less.", "The remaining notes are on the crystal's structure and ground state.", "A real form can lie above another if it is made at high pressure or temperature. DFT can also misrank two forms, as r²SCAN puts rutile above anatase, and hcp Co above bcc.", "The gap in r²SCAN is typically 20 to 30% too narrow, by our tests."], "caution": "The crystal's structure or ground state is in some doubt; see the notes after the results.", "values": {"formation_energy_with_its_atom_put_in_its_element_eV": null, "element_as": null, "change_of_net_moment_muB": null}, "structure": {"cell": {"a": 5.003, "c": 7.388}, "sites": [["Al", "2a", 0, 0, 0], ["P", "2c", 0, 0.5, 0.25], ["O", "8g", 0.0995, 0.2696, 0.1323]], "relaxed_in": "r²SCAN", "starting_structure": "a calculated one from the Materials Project"}, "ground_state": {"method": "r²SCAN", "program": "dft", "energy_above_hull_meV_per_atom": 7, "magnetic_order": "none"}, "notes_on_the_results": {"notes": ["Its energy isn't settled. On one site it lies lower with no atom moved than in any relaxation that finished, so its lowest form wasn't found. In a supercell of 90 atoms that repeats every 11.2 Å, the calculation gave 14.16 eV for the vacancy, against fcc Al (space group Fm-3m). The cell's net moment changed by 1.00 μB. A lone vacancy's energy in this crystal may be very different, so nothing here counts as a value. A learned potential (PET-OMat) gave DFT its first guess. Three further starting structures for DFT had a new bond between two of the vacancy's anions, or one anion moved into the empty site. One of the first kind gave the lowest form.", "The remaining notes are on the crystal's structure and ground state.", "The crystal lies 7 meV per atom above another structure of this formula, a measured one (COD 9010367) in space group P3_121."]}, "run_times": {"this_property": ["The learned potential PET-OMat, relaxations of a supercell with a vacancy (89 atoms, 1 defect position): 3.0 min on 16 vCPUs (Intel Xeon).", "r²SCAN relaxation in a fixed cell, 11 runs (9 k-points): from 29 s (89 atoms, 8 steps) to 1.9 min (89 atoms, 22 steps) on 16 vCPUs (AMD EPYC), summing to 13 min.", "r²SCAN single point, 12 runs (89 atoms, spin-polarised): from 28 s (9 k-points) to 52 s (16 k-points) on 16 vCPUs (AMD EPYC), summing to 8.3 min.", "r²SCAN single point, 2 runs (6 atoms): 5 s (135 k-points) and 6 s (240 k-points) on 4 vCPUs (AMD EPYC).", "Together these used 6.4 vCPU-hours.", "Its runs, timed or not, include those on the perfect crystal, but not any shared ones behind its element's energy."]}}